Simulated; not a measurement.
{"formula": "C8H4FNO2", "space_group": "P2_1/c", "property": "Bader charges", "method": {"name": "r²SCAN+rVV10, with Bader's analysis of the density", "program": "our DFT code", "known_error": "In our tests on over 100 crystals, our DFT code's and VASP's mean charges of an element differed by 0.01 e in the median, and by about 0.3 e at most, in perchlorates, where our DFT code's match a calculation with all the electrons."}, "notes": ["Sites are numbered by element in the order of the structure's list, and are given only where an element's atoms differ by 0.05 e or more.", "A Bader charge is not an oxidation state: in a salt it's usually smaller, and in an alloy it also counts how the atoms share the space.", "Our own script averages the atoms' charges, and gives any maximum of the density on a bond between two like atoms of a non-metal or metalloid to those atoms."], "caution": "The crystal's structure or ground state is in some doubt; see the notes after the results.", "structure": {"cell": {"a": 3.664, "b": 12.018, "c": 14.712, "beta": 89.02}, "sites": [["C", "4e", 0.009, 0.2164, 0.0677], ["C", "4e", 0.0173, 0.6782, 0.8915], ["C", "4e", 0.1185, 0.1622, 0.6941], ["C", "4e", 0.1679, 0.7252, 0.52], ["C", "4e", 0.1619, 0.1267, 0.1133], ["C", "4e", 0.2767, 0.2502, 0.7401], ["C", "4e", 0.2952, 0.1447, 0.2], ["C", "4e", 0.307, 0.6518, 0.0242], ["H", "4e", 0.1745, 0.0449, 0.0822], ["H", "4e", 0.2783, 0.5233, 0.928], ["H", "4e", 0.3859, 0.2357, 0.807], ["H", "4e", 0.4188, 0.0775, 0.2373], ["O", "4e", 0.2168, 0.6578, 0.5797], ["O", "4e", 0.4913, 0.6114, 0.0843], ["N", "4e", 0.1926, 0.6013, 0.9473], ["F", "4e", 0.0978, 0.0608, 0.7322]], "relaxed_in": "r²SCAN+rVV10", "starting_structure": "a measured one from the Crystallography Open Database"}, "values": {"mean_charges_e": {"C": 0.44, "H": 0.23, "O": -1.18, "N": -1.35, "F": -0.68}, "charges_of_unlike_sites_e": {"C1": -0.03, "C2": 0.39, "C3": 0.54, "C4": 1.06, "C5": 0.0, "C6": 0.01, "C7": 0.02, "C8": 1.52, "H1": 0.12, "H2": 0.53, "H3": 0.15, "H4": 0.1, "O1": -1.15, "O2": -1.21}, "mean_basin_volumes_Å3": {"C": 8.7, "H": 5.2, "O": 18.7, "N": 13.2, "F": 16.4}}, "ground_state": {"method": "r²SCAN+rVV10", "program": "our DFT code", "energy_above_hull_meV_per_atom": 299, "magnetic_order": "none"}, "notes_on_the_results": {"notes": ["The basins leave out 3% of the cell, where the density is under 0.001 electrons per bohr³.", "The remaining notes are on the crystal's structure and ground state.", "Its volume ends 5% smaller than in the measured structure from which it began. The calculation leaves out thermal and zero-point expansion.", "In our tests on crystals of molecules, so narrow a gap in r²SCAN+rVV10 was typically 25 to 40% narrower than HSE06's, which may itself be too narrow."]}, "run_times": {"this_property": ["Our DFT code, r²SCAN+rVV10 single point with Bader charges (64 atoms, 64 k-points): 29 s on 16 vCPUs (AMD EPYC)."]}}